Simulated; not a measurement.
{"formula": "K3Cd2SbO6", "space_group": "C2/m", "property": "point defect", "of": {"defect": "Si on Sb's site"}, "method": {"name": "HSE06 supercell at one k-point, with the atoms held where r²SCAN left them after a search in PBEsol, and corrected for its size", "program": "VASP 6.6.1, with our DFT code for the band gap and the permittivities, and pydefect 0.10.1 for the correction", "known_error": "Only two deep acceptors' levels were checked, which were 0.06 and 0.13 eV deeper than measured; it binds localised holes less deeply than our study in r²SCAN, by up to 2 eV in the widest gaps."}, "notes": ["Charges from +3 to −1 were calculated, in a supercell of 60 atoms whose images lie 9.8 Å apart. There, at one mean-value k-point, away from Γ, VASP relaxed 17 defect structures with PBEsol, and then, with r²SCAN, the best at each charge that the defect held. A relaxation stops, often at its first step in the second functional, once it is predicted to gain under 4 meV more in the first or 8 meV in the second, and that gain is counted. One that runs out of steps may have up to 50 meV left. The size correction (after Kumagai and Oba) uses a static permittivity of 7.8 to 11.8 by axis.", "The remaining notes are on the crystal's structure and ground state.", "The gap of an oxide of Zn, Cd, In or tetravalent Sn in r²SCAN is often half the real one."], "caution": "Some of these results are doubtful; see the notes after them.", "values": {"stable_charges": null, "transition_levels": null}, "structure": {"cell": {"a": 5.797, "b": 10.029, "c": 6.353, "beta": 107.64}, "sites": [["K", "2a", 0, 0, 0], ["K", "4g", 0, 0.324, 0], ["Cd", "4h", 0, 0.1659, 0.5], ["Sb", "2d", 0, 0.5, 0.5], ["O", "4i", 0.2735, 0, 0.6895], ["O", "8j", 0.2084, 0.3542, 0.6859]], "relaxed_in": "r²SCAN", "starting_structure": "a calculated one from the Alexandria database"}, "ground_state": {"method": "r²SCAN", "program": "our DFT code", "energy_above_hull_meV_per_atom": 0, "magnetic_order": "none"}, "notes_on_the_results": {"notes": ["VASP then ran HSE06 on five of the defect's structures and on the perfect cell, with the atoms held. Those are the states that were stable in r²SCAN or might become so, and the hybrid hasn't tested any other charge. The valence-band top is the perfect cell's highest level, moved by r²SCAN's step from its k-point to the true top, and the gap of 3.3 eV is HSE06's by our DFT code. These values leave out spin–orbit coupling, which hardly changes the ground state's gap.", "Its levels in HSE06 aren't settled, since not every run finished soundly.", "Counting from the valence-band top, the study from r²SCAN's energies, in the same gap, has (+1/0) unsettled at 0.91 eV; (0/−1) at 1.67 eV. That study's energy at a charge of 0 isn't plain r²SCAN's, whose self-interaction tends to spread a carrier. The trapped hole's energy is taken from its orbital, as calculated in the same structure without that carrier. Not all of that study's levels are settled.", "These further numbers aren't settled. By HSE06's own states, at +1, 0 and −1, (+1/0) lies 0.56 eV above the valence-band top, and (0/−1) lies 1.36 eV above the valence-band top."]}, "run_times": {"this_property": ["Our DFT code, r²SCAN single point (12 atoms, 60 k-points): 20 s on 4 vCPUs (Intel Xeon Platinum 8259CL).", "Our DFT code, HSE06 single point with band energies (12 atoms, 63 k-points, bands at 4 k-points): 2.4 min on 16 vCPUs (Intel Xeon).", "Our DFT code, r²SCAN single point with band energies (12 atoms, 5×5×5 k-mesh, bands at 4 k-points): 20 s on 4 vCPUs (Intel Xeon).", "Our DFT code, r²SCAN DFPT Γ-point phonons, permittivity and Born charges with their ground state (12 atoms, 100 k-points, further k-points of its own for the field's response): 39 s on 16 vCPUs (Intel Xeon).", "pydefect, finite-size charge corrections, 26 runs: 1 to 4 s each on 4 vCPUs (AMD EPYC), summing to 54 s.", "Its runs, timed or not, include those on the perfect crystal, and the semilocal search for the defect's structures."]}}